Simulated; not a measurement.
{"formula": "Ag2SiS3", "space_group": "Cc", "property": "elastic stiffness", "method": {"name": "r²SCAN, from the stresses under strains of about 1% with the atoms relaxed, at 0 K", "program": "dft", "known_error": "In our tests of r²SCAN on semiconductors and insulators without moments, the bulk modulus was typically 6% from the measured one (167 crystals), and the shear modulus 4%, mostly too high (57)."}, "notes": ["The constants are the independent ones, in Voigt's notation, with x along a and y in the plane of a and b.", "The first three moduli are a polycrystal's, as Hill's means of Reuss's and Voigt's bounds, and they give the sound speeds and the Debye temperature. The hydrostatic bulk modulus is a single crystal's, in the limit of zero pressure. The minimum conductivity is Cahill's estimate of what vibrations alone would carry in the same solid fully disordered, at high temperature, and isn't the crystal's.", "An elastically stable crystal can still have unstable vibrations.", "The remaining notes are on the crystal's structure and ground state.", "r²SCAN puts Cu's and Ag's filled d levels too high, so such a compound's gap is typically 0.6 to 1.1 eV too narrow, and can close."], "caution": "The crystal's structure or ground state is in some doubt; see the notes after the results.", "structure": {"cell": {"a": 6.601, "b": 12.344, "c": 6.428, "beta": 103.86}, "sites": [["Ag", "4a", 0, 0.0999, 0], ["Ag", "4a", 0.0319, 0.2621, 0.5146], ["Si", "4a", 0.4778, 0.0792, 0.4841], ["S", "4a", 0.1036, 0.4399, 0.3373], ["S", "4a", 0.1292, 0.282, 0.9156], ["S", "4a", 0.1543, 0.0806, 0.4098]], "relaxed_in": "r²SCAN", "starting_structure": "a calculated one from the Open Quantum Materials Database"}, "values": {"bulk_modulus_GPa": 57.8, "shear_modulus_GPa": 13.9, "young_modulus_GPa": 38.6, "poisson_ratio": 0.39, "elastically_stable": true, "elastic_constants_GPa": {"C11": 69.0, "C12": 45.5, "C13": 41.0, "C22": 102, "C23": 49.1, "C33": 92.1, "C44": 14.2, "C55": 11.9, "C66": 9.8, "C15": 7.6, "C25": -6.5, "C35": -1.4, "C46": -3.8}, "density_g_per_cm3": 4.44, "hydrostatic_bulk_modulus_GPa": 56.1, "bulk_modulus_bounds_GPa": [56.1, 59.4], "shear_modulus_bounds_GPa": [12.1, 15.7], "universal_anisotropy_index": 1.6, "bulk_over_shear_modulus": 4.16, "young_moduli_along_x_y_z_GPa": [34.7, 56.5, 60.4], "linear_compressibilities_along_x_y_z_per_TPa": [10.6, 2.49, 4.76], "longitudinal_sound_speed_km_per_s": 4.14, "transverse_sound_speed_km_per_s": 1.77, "mean_sound_speed_km_per_s": 2.0, "debye_temperature_K": 215, "minimum_lattice_thermal_conductivity_W_per_m_K": 0.56}, "measured": ["Measured on Ag2SiS3 (monoclinic, P21/c): density 4.3988 g/cm³ (calculated from X-ray cell)."], "ground_state": {"method": "r²SCAN", "program": "dft", "energy_above_hull_meV_per_atom": 14, "magnetic_order": "none"}, "notes_on_the_results": {"notes": ["The remaining notes are on the crystal's structure and ground state.", "Started from a learned potential's guess instead, DFT relaxes the crystal into another form, with space group Cc and 20.89 Å³ per atom, which is 10 meV per atom lower.", "Another structure of this formula, one from the Materials Project in space group P2_1/c, lies 11 meV per atom below the crystal."]}, "run_times": {"this_property": ["r²SCAN relaxation in a fixed cell for the elastic constants, 9 runs (12 atoms, 80 k-points): from 14 s (4 steps) to 36 s (6 steps) on 16 vCPUs, summing to 3.8 min."]}}